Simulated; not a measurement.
{"formula": "MnWO3Cl2", "space_group": "Cmcm", "property": "band gap", "method": {"name": "HSE06, without phonons or spin–orbit coupling, but for the values that name the coupling", "program": "dft", "known_error": "In our tests on 44 magnetic insulators of 3d metals, HSE06 missed the measured gap, mostly an edge of absorption, by 0.7 eV on average, and was usually too wide."}, "notes": ["Excitations within a partly filled d shell can absorb light far below this gap.", "That is with the moments along c, and is only an estimate, since a magnet's band edges may be other states in the two methods.", "Coordinates of k are in the reciprocal axes of the conventional cell.", "The remaining notes are on the crystal's structure and ground state.", "r²SCAN+U can choose the wrong magnetic order, or give one to a crystal that really has none."], "structure": {"cell": {"a": 3.686, "b": 11.728, "c": 11.709}, "sites": [["Mn", "4a", 0, 0, 0], ["W", "4c", 0, 0.2111, 0.25], ["O", "4c", 0, 0.7507, 0.25], ["O", "8f", 0, 0.1185, 0.1345], ["Cl", "8f", 0, 0.388, 0.0988]], "relaxed_in": "r²SCAN+U (U = 1.7 eV on Mn and 3 eV on W)", "starting_structure": "a calculated one from the Open Quantum Materials Database"}, "values": {"band_gap_eV": 3.35, "gap_type": "direct", "valence_top_at": "zone-boundary point k = (0, 1, 0.5)", "conduction_bottom_at": "zone-boundary point k = (0, 1, 0.5)", "least_direct_gap_eV": 3.35, "band_gap_with_spin_orbit_eV": 3.33, "sizes_of_the_largest_moments_within_atomic_spheres_μB": {"Mn": 4.18}}, "ground_state": {"method": "r²SCAN+U", "program": "dft", "energy_above_hull_meV_per_atom": 69, "band_gap_eV": 2.67, "band_gap_with_spin_orbit_eV": 2.65, "magnetic_order": "antiferromagnetic"}, "notes_on_the_results": {"notes": ["The gap with spin–orbit coupling is HSE06's, less the 0.02 eV that the coupling takes from the gap in r²SCAN+U on this structure."]}, "run_times": {"this_property": ["HSE06 single point with band energies (14 atoms, 48 k-points, bands at 2 k-points, spin-polarised): 57 s on 16 vCPUs (Intel Xeon)."]}}